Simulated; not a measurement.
{"formula": "Sr3BiO3Cl3", "space_group": "Pnma", "property": "lattice thermal conductivity", "of": {"temperature_K": 600}, "method": {"name": "the phonons' Boltzmann equation with three-phonon, four-phonon and isotope scattering, and wave-like tunnelling between branches, on forces from r²SCAN", "program": "The DFT code, phono3py 4.13 and FourPhonon 1.3, with our own scripts for the force constants", "known_error": "In our tests near 300 K, some in PBEsol, crystals that were too anharmonic for this method or had imaginary modes came out at 0.3 to 4 times the measured value."}, "notes": ["The crystal is taken as perfectly ordered, and any mixing of its elements on one kind of site, as in a solid solution, would usually lower the conductivity, and greatly if their masses differ widely.", "An element's sites are numbered in the order in which the structure lists them.", "Wavevectors q are in the reciprocal axes of the conventional cell.", "The vibrations are calculated without spin–orbit coupling, which can shift them with such heavy atoms.", "The remaining notes are on the crystal's structure and ground state.", "With spin–orbit coupling a gap in r²SCAN is usually too narrow, so it needn't be nearer the real one than the gap without."], "caution": "Some of these results are doubtful; see the notes after them.", "structure": {"cell": {"a": 6.696, "b": 11.484, "c": 11.662}, "sites": [["Sr", "4c", 0.1533, 0.25, 0.0306], ["Sr", "8d", 0.1685, 0.0704, 0.3907], ["Bi", "4c", 0.0979, 0.25, 0.6302], ["O", "4c", 0.2927, 0.25, 0.4925], ["O", "8d", 0.0773, 0.624, 0.4501], ["Cl", "4c", 0.4154, 0.25, 0.2301], ["Cl", "8d", 0.0994, 0.5061, 0.1431]], "relaxed_in": "r²SCAN", "starting_structure": "a calculated one from the Materials Project"}, "values": {"conductivity_W_per_m_K": null}, "ground_state": {"method": "r²SCAN", "program": "dft", "energy_above_hull_meV_per_atom": 0, "magnetic_order": "none"}, "notes_on_the_results": {"notes": ["The conductivity isn't settled, since at 600 K the calculated widths of its phonons are on average 8.2% of their frequencies, and we trust this perturbation theory only up to 8%. Without four-phonon scattering, whose calculated rates are unsure once they are so high, the mean width would be 5.3%. The fitted force constants give no imaginary phonon.", "The solution itself came to 0.67 W/(m K), as a mean over directions. That and the figures below may be far off, and count as no values. In our tests, crystals that were too anharmonic mostly came out at 0.4 to 0.9 times their measured conductivities, but CuI at 4 times. The force constants were fitted to the forces in 36 randomly displaced supercells, with Born charges found by perturbation theory with r²SCAN.", "By direction, the solution came to 0.78 W/(m K) along a, 0.80 along b and 0.44 along c.", "The heat capacity is 1.79 MJ/(m³ K). In displacements as large as classical thermal motion's, the cubic forces are 26% of the harmonic ones. The strongest bonds set that figure, which says little of a loosely held atom. Over all the modes, most of which carry little heat, the phonons' widths are on average 8.2% of their frequencies, and would be 5.3% without four-phonon scattering. Four-phonon collisions make 17% of the scattering of those that carry the heat.", "Half of the heat is carried by phonons below 32 cm⁻¹, and nine tenths below 160, in a spectrum that reaches 621 and whose widest gap runs from 426 to 512. Half is carried by free paths of over 6.0 nm, in modes that hold 0.80% of the heat capacity. Half is carried by phonons that are faster than 1.7 km/s, and half by those that live longer than 3.8 ps. These medians follow whichever modes still carry the heat, so more scattering can raise them.", "By frequency, in steps of 50 cm⁻¹ from zero, the shares of the heat are 74, 11, 5, 3, 1, 0, 0 and 1%, with 5% above 400. By branch, counted from the lowest at each wavevector, the first 6 carry 14, 19, 22, 10, 5 and 4%, and the other 114 together 26%.", "These are the 8 modes with the largest shares of the heat on this mesh of 175 wavevectors, each with its number of equivalent wavevectors, its frequency, speed and lifetime, and their joint share: branch 3 at q = (1/7, 0, 0), ×2, 30 cm⁻¹, 3.9 km/s, 10 ps, 4.8%; branch 3 at q = (0, 1/5, 0), ×2, 25 cm⁻¹, 4.0 km/s, 10 ps, 3.8%; branch 4 at q = (1/7, 0, 1/5), ×4, 32 cm⁻¹, 3.6 km/s, 5.4 ps, 3.2%; branch 3 at q = (1/7, 1/5, 0), ×4, 35 cm⁻¹, 3.2 km/s, 6.3 ps, 3.0%; branch 3 at q = (0, 1/5, 1/5), ×4, 28 cm⁻¹, 3.4 km/s, 6.0 ps, 2.9%; branch 2 at q = (1/7, 1/5, 1/5), ×8, 24 cm⁻¹, 2.2 km/s, 6.5 ps, 2.5%; branch 3 at q = (0, 0, 1/5), ×2, 15 cm⁻¹, 2.6 km/s, 14 ps, 2.2%; branch 2 at q = (0, 1/5, 0), ×2, 11 cm⁻¹, 1.8 km/s, 27 ps, 2.1%. The modes nearest Γ also stand for the longer waves that the mesh misses, so their shares, and those of the lowest frequencies, depend on the mesh. The four-phonon rates are sampled at random, so the lifetime and share of a mode that is scattered mostly that way can be far off.", "It would be 13% higher without four-phonon scattering, the same with one isotope of each element, and the same by relaxation times, which treat every collision as resisting the flow. Tunnelling between modes gives 44% of it, or 0.30 W/(m K), which is left out of the shares of the heat above. Our own correction for the longest sound waves, which phono3py's mesh samples poorly, gives 8% of the conductivity. In grains of 100 nm, whose walls scatter every phonon, it is 0.63 W/(m K), or 94% as much. That includes 0.30 W/(m K) of tunnelling, which was calculated again with the walls' scattering added to the modes' widths. Of the heat in those grains, tunnelling aside, half is carried below 34 cm⁻¹ and nine tenths below 173, and the lowest three branches carry 51%. With tunnelling, the conductivity within such a grain is 0.73 W/(m K) along a, 0.75 along b and 0.42 along c. Tunnelling isn't calculated again for the mean values without four-phonon scattering and with one isotope of each element, but is held at 0.30 W/(m K).", "By the fitted force constants, the lowest optical mode at Γ is 29 cm⁻¹, moving the atoms mostly along b, with 50% of its kinetic energy on Bi and 34% on Sr (23% on Sr2 and 11% on Sr1); and the lowest mode of the waves that double the cell, at q = (0, 0, 1/2), is 21 cm⁻¹, moving the atoms mostly along b, with 41% of its kinetic energy on Sr (27% on Sr2 and 15% on Sr1), 39% on Bi and 13% on Cl. Under 40 cm⁻¹ the fit can be off by tens of cm⁻¹, and can hide a weak instability. A mode can be low because its atoms are heavy, so these shares needn't show which atom is held most loosely.", "At 600 K its phonons are strongly damped. Heat then also shifts their frequencies, which is left out, and can change the value by a third or more.", "A separate calculation of its harmonic spectrum, by frozen waves, found no imaginary mode at its own wavevectors.", "The remaining notes are on the crystal's structure and ground state.", "The ground state's band edges weren't searched for again with spin–orbit coupling, so its gap with that may be too wide.", "Without spin–orbit coupling, a wide gap in r²SCAN of an oxide of Bi is typically within about 10% of the measured edge of absorption."]}, "run_times": {"this_property": ["Drawing of randomly displaced supercells: 2 s on 4 vCPUs (AMD EPYC).", "r²SCAN single point, 40 runs: from 8 s (120 atoms, 1 k-point) to 1.8 min (200 atoms, 2 k-points) on 16 vCPUs, summing to 18 min.", "r²SCAN DFPT permittivity and Born charges with their ground state (40 atoms, 12 k-points, further k-points of its own for the field's response): 45 s on 16 vCPUs (AMD EPYC).", "phono3py and FourPhonon, phonon Boltzmann transport with three-phonon scattering and randomly sampled four-phonon processes, after a fit of force constants to given forces (40 atoms, 175 three-phonon q-points): 10 min on 16 vCPUs (AMD EPYC).", "Together these used 7.8 vCPU-hours."]}}